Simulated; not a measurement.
{"case": "As in place of Ge or Si at the interface of Si on Si₀.₇₅Ge₀.₂₅(001)", "method": "The results below are calculated by density functional theory, and not measured. Each follows the name of its functional. The learned potential PET-MAD relaxed 247 starting structures. From its lowest and displacements of the best, r²SCAN in our DFT code (PAW, 500 eV, Gaussian smearing of 0.1 eV) relaxed 23 to 0.02 eV/Å on a shifted 3×3 k-mesh, and gave the listed sites' values on 7×7. The cell keeps the clean superlattice's size. HSE06, also in our DFT code, ran on the whole cell at r²SCAN's structures. Its value is its difference from r²SCAN on 3×3, added to r²SCAN's. Taking that on 2×2 instead moves the energies and shifts that are given by up to 0.01 eV. Band edges are the bulk crystal's in the same functional, placed in the cell by the potential at its atoms. For the lower density, only each region's lowest site, and any undistorted rival of a distorted one, were relaxed again by r²SCAN in a wider cell, with spin where they had it and values on 4×4. The meshes leave a change of under about 0.03 eV between the densities unresolved. A site has spin only where a moment is given. Nothing has spin–orbit coupling.", "check_against_measurements": "Eight partition energies, of B, P and As between Si or Ge and SiGe and of Be and Zn at junctions on GaAs and InP, were compared with values worked out from measured concentrations, after scaling to the measured alloy where that differed. r²SCAN had the preferred side right in all eight and missed them by 0.05 eV (root mean square), and HSE06 by 0.07 eV, against 0.12 eV for guessing no preference. Arsenic was tested only against Ge, and the values on Si are means over two ordered alloys, of which that with 25% Ge gave P no preference. No measurement tested the segregation energies to the interface itself, the shifts, the offsets, any interstitial, any other dopant or host, or any other sort of junction.", "numerical_checks": "In 13 cases at such junctions, r²SCAN single points in VASP came within 0.02 eV of our DFT code's for one segregation energy each and any shift, and a finer k-mesh moved those by up to 0.02 eV. A longer search found no lower site for that energy. In eight more, with Li, Na, Cu, Br, Tl, Pb, Sc and Cd, r²SCAN in VASP came within 0.03 eV.", "limits": "This is one ordered interface at 0 K, with one dopant atom in each cell. It has no steps, dislocations, vacancies, clusters or second phases, which can dominate a real sample, and nothing tests whether so much of the dopant would dissolve.", "interface": "Calculated figures here are r²SCAN's, unless another method is named. The cell is a coherent (001) superlattice of 27 Å of Si₀.₇₅Ge₀.₂₅ and 27 Å of Si, in the diamond structure, at r²SCAN's lattice constant of Si₀.₇₅Ge₀.₂₅ (a = 5.495 Å). The Si is stretched by 0.9% in the plane. The Si₀.₇₅Ge₀.₂₅ is an ordered stand-in for the random alloy, in which every atom has one Ge and three Si neighbours. Its planes come in pairs, alternately of pure Si and half Ge, and it ends at both faces in one plane of pure Si. The atoms and the period were relaxed in r²SCAN from the ideal lattice's sites. No intermixed or stepped interface was tried, and there are no dislocations.", "definitions": "The segregation energy is that of the cell with As on the lowest site found at the interface, less that with it on the lowest found in one side's interior, both in place of Ge or Si. It is negative where the dopant prefers the interface, which reaches from about 3.7 Å under the boundary to 2.7 Å over it. The boundary is the height at which Si₀.₇₅Ge₀.₂₅, below, meets Si. The energies in sites count from that lowest site at the interface. Every cell is neutral and has one dopant, so in an interior too the dopants form a sheet. Its carriers can pass to the other side, 1 to 2 nm away, so that reference isn't a bulk crystal's at a set Fermi level. The shift is the rise that the dopant gives to the bands of Si against those of Si₀.₇₅Ge₀.₂₅, from the electrostatic potential at each side's deep atoms, followed along its slope to the boundary. Only one of the cell's two interfaces is doped. An offset is the edge of Si less that of Si₀.₇₅Ge₀.₂₅. As was also tried as an interstitial, with DFT only where the potential put that near the lowest. Sites that replace different atoms are compared at the chemical potentials that the crystals Si₃Ge and Si set.", "warnings": ["The alloy is one ordered arrangement. In r²SCAN two such alloys on Si departed from a steady trend with Ge by about 0.1 eV in the conduction offset and 0.06 eV in donors' energies, so smaller values needn't have a random alloy's sign."], "dopant_density_in_1e14_per_cm2": 1.66, "segregation_energy_eV": {"from the interior of Si₀.₇₅Ge₀.₂₅": {"r2SCAN": -0.01, "HSE06": 0.0}, "from the interior of Si": {"r2SCAN": -0.01, "HSE06": -0.01}}, "band_offset_shift_eV": {"r2SCAN": null, "HSE06": null}, "lowest_site_at_the_interface": {"relaxed_in": "r2SCAN", "place": "the second atomic layer of Si", "sort": "in place of Si", "height_over_the_boundary_A": 2.0, "neighbours": "4 Si at 2.45 Å", "replaces_atom": 85}, "partition_energy_eV": {"inside Si less inside Si₀.₇₅Ge₀.₂₅": {"r2SCAN": 0.0, "HSE06": 0.0}}, "band_offsets_eV": {"r2SCAN": {"clean": {"valence": -0.06, "conduction": -0.06}}, "HSE06": {"clean": {"valence": -0.09, "conduction": -0.06}}}, "at_a_lower_density_in_r2SCAN": {"dopant_density_in_1e14_per_cm2": 0.83, "segregation_energy_eV": {"from the interior of Si₀.₇₅Ge₀.₂₅": 0.0, "from the interior of Si": 0.01}, "band_offset_shift_eV": null, "neighbours_at_the_interface": "4 Si at 2.43 to 2.44 Å"}, "sites": [{"relaxed_in": "r2SCAN", "place": "the interior of Si₀.₇₅Ge₀.₂₅", "sort": "in place of Si", "height_over_the_boundary_A": -15.8, "neighbours": "3 Si at 2.44 Å and 1 Ge at 2.50 Å", "replaces_atom": 33, "counts_as_the_interface": false, "energy_eV": {"r2SCAN": 0.07}}, {"relaxed_in": "r2SCAN", "place": "the interior of Si₀.₇₅Ge₀.₂₅", "sort": "in place of Ge", "height_over_the_boundary_A": -14.4, "neighbours": "3 Si at 2.44 Å and 1 Ge at 2.51 Å", "replaces_atom": 37, "counts_as_the_interface": false, "energy_eV": {"r2SCAN": 0.01, "HSE06": 0.0}}, {"relaxed_in": "r2SCAN", "place": "the sixth atomic layer of Si₀.₇₅Ge₀.₂₅", "sort": "in place of Ge", "height_over_the_boundary_A": -7.5, "neighbours": "3 Si at 2.44 Å and 1 Ge at 2.51 Å", "replaces_atom": 57, "counts_as_the_interface": false, "energy_eV": {"r2SCAN": 0.01}}, {"relaxed_in": "r2SCAN", "place": "the third atomic layer of Si₀.₇₅Ge₀.₂₅", "sort": "in place of Ge", "height_over_the_boundary_A": -3.4, "neighbours": "3 Si at 2.44 Å and 1 Ge at 2.51 Å", "replaces_atom": 69, "counts_as_the_interface": true, "energy_eV": {"r2SCAN": 0.02}, "band_offset_shift_eV": {"r2SCAN": null}}, {"relaxed_in": "r2SCAN", "place": "the second atomic layer of Si₀.₇₅Ge₀.₂₅", "sort": "in place of Ge", "height_over_the_boundary_A": -2.0, "neighbours": "3 Si at 2.44 Å and 1 Ge at 2.51 Å", "replaces_atom": 73, "counts_as_the_interface": true, "energy_eV": {"r2SCAN": 0.02, "HSE06": 0.01}, "band_offset_shift_eV": {"r2SCAN": null, "HSE06": null}}, {"relaxed_in": "r2SCAN", "place": "the first atomic layer of Si₀.₇₅Ge₀.₂₅", "sort": "in place of Si", "height_over_the_boundary_A": -0.7, "neighbours": "3 Si at 2.44 to 2.45 Å and 1 Ge at 2.50 Å", "replaces_atom": 77, "counts_as_the_interface": true, "energy_eV": {"r2SCAN": 0.05}, "band_offset_shift_eV": {"r2SCAN": null}}, {"relaxed_in": "r2SCAN", "place": "the first atomic layer of Si", "sort": "in place of Si", "height_over_the_boundary_A": 0.7, "neighbours": "4 Si at 2.45 Å", "replaces_atom": 81, "counts_as_the_interface": true, "energy_eV": {"r2SCAN": 0.04}, "band_offset_shift_eV": {"r2SCAN": null}}, {"relaxed_in": "r2SCAN", "place": "the second atomic layer of Si", "sort": "in place of Si", "height_over_the_boundary_A": 2.0, "neighbours": "4 Si at 2.45 Å", "replaces_atom": 85, "counts_as_the_interface": true, "energy_eV": {"r2SCAN": 0.0, "HSE06": 0.0}, "band_offset_shift_eV": {"r2SCAN": null, "HSE06": null}}, {"relaxed_in": "r2SCAN", "place": "the interior of Si", "sort": "in place of Si", "height_over_the_boundary_A": 12.8, "neighbours": "4 Si at 2.45 Å", "replaces_atom": 117, "counts_as_the_interface": false, "energy_eV": {"r2SCAN": 0.01, "HSE06": 0.01}}], "change_in_an_electrons_potential_energy": {"about": "In r²SCAN, with the dopant on that lowest site: the median over the other atoms in slices of 4 Å, against the deep atoms of Si₀.₇₅Ge₀.₂₅.", "height_over_the_boundary_A": [-25, -22, -19, -14, -10, -6, -2, 2, 6, 10, 14, 18, 22, 26], "eV": [0.04, 0.03, 0.02, 0.01, -0.02, -0.08, -0.19, -0.29, -0.17, -0.05, 0.0, 0.02, 0.04, 0.04]}, "why_null": ["For r²SCAN's shift, HSE06's shift, the lower density's shift and a shift in sites: the doped cell has a partly filled band or bent bands, so that the shift depends on where it's read."], "structures": {"about": "Cartesian positions in Å, both relaxed in r²SCAN. The doped one has the lowest site at the interface, and began from PET-MAD's relaxed structure. Atoms count from 1.", "cell": [[7.7711, 0.0, 0.0], [0.0, 7.7711, 0.0], [0.0, 0.0, 54.504]], "boundary_z": 27.49, "clean": ["Si 3.889 1.916 0.688", "Si 0.004 5.802 0.689", "Si 3.889 5.855 0.688", "Si 0.003 1.969 0.688", "Ge -0.028 0.000 2.053", "Ge 3.858 3.886 2.053", "Si 3.914 0.000 2.068", "Si 0.029 3.886 2.067", "Ge 1.962 0.000 3.456", "Ge 5.848 3.885 3.457", "Si 5.813 0.000 3.469", "Si 1.928 3.885 3.469", "Si 1.944 1.959 4.836", "Si 5.830 5.844 4.836", "Si 1.944 5.811 4.836", "Si 5.830 1.926 4.836", "Si 3.887 1.922 6.182", "Si 0.001 5.807 6.182", "Si 3.887 5.848 6.182", "Si 0.001 1.963 6.182", "Ge -0.022 -0.001 7.554", "Ge 3.863 3.885 7.553", "Si 3.906 0.000 7.556", "Si 0.021 3.885 7.557", "Ge 1.964 0.000 8.957", "Ge 5.849 3.885 8.956", "Si 5.809 -0.001 8.958", "Si 1.924 3.885 8.958", "Si 1.942 1.961 10.330", "Si 5.828 5.847 10.330", "Si 1.942 5.809 10.330", "Si 5.828 1.923 10.330", "Si 3.885 1.923 11.676", "Si -0.001 5.808 11.676", "Si 3.885 5.848 11.676", "Si -0.001 1.962 11.676", "Ge -0.023 -0.001 13.049", "Ge 3.862 3.885 13.049", "Si 3.903 0.000 13.050", "Si 0.018 3.885 13.050", "Ge 1.962 0.001 14.452", "Ge 5.848 3.886 14.452", "Si 5.807 0.000 14.451", "Si 1.921 3.886 14.451", "Si 1.941 1.963 15.825", "Si 5.825 5.848 15.825", "Si 1.940 5.809 15.825", "Si 5.826 1.924 15.824", "Si 3.883 1.924 17.171", "Si -0.003 5.810 17.170", "Si 3.883 5.848 17.171", "Si -0.003 1.963 17.170", "Ge -0.023 0.000 18.544", "Ge 3.862 3.886 18.544", "Si 3.902 0.001 18.543", "Si 0.016 3.886 18.543", "Ge 1.963 0.001 19.948", "Ge 5.847 3.886 19.947", "Si 5.805 0.001 19.944", "Si 1.919 3.886 19.944", "Si 1.940 1.965 21.319", "Si 5.826 5.849 21.319", "Si 1.940 5.808 21.319", "Si 5.825 1.923 21.319", "Si 3.882 1.927 22.665", "Si -0.003 5.813 22.665", "Si 3.882 5.846 22.665", "Si -0.003 1.960 22.665", "Ge -0.020 0.001 24.044", "Ge 3.865 3.887 24.044", "Si 3.900 0.001 24.032", "Si 0.014 3.886 24.032", "Ge 1.969 0.000 25.447", "Ge 5.855 3.885 25.448", "Si 5.799 0.000 25.433", "Si 1.913 3.886 25.433", "Si 1.939 1.969 26.813", "Si 5.825 5.856 26.812", "Si 1.939 5.802 26.813", "Si 5.825 1.916 26.813", "Si 3.882 1.950 28.161", "Si -0.003 5.835 28.162", "Si 3.882 5.821 28.161", "Si -0.003 1.936 28.161", "Si 0.005 0.000 29.520", "Si 3.891 3.885 29.520", "Si 3.876 0.000 29.507", "Si -0.009 3.886 29.508", "Si 1.943 0.000 30.871", "Si 5.829 3.885 30.871", "Si 5.824 0.000 30.859", "Si 1.938 3.885 30.859", "Si 1.941 1.946 32.217", "Si 5.827 5.831 32.217", "Si 1.941 5.825 32.217", "Si 5.827 1.940 32.217", "Si 3.884 1.944 33.569", "Si -0.001 5.829 33.568", "Si 3.884 5.827 33.568", "Si -0.002 1.942 33.569", "Si 0.000 0.000 34.921", "Si 3.885 3.886 34.921", "Si 3.883 0.000 34.919", "Si -0.002 3.886 34.919", "Si 1.942 0.000 36.273", "Si 5.828 3.885 36.273", "Si 5.827 0.000 36.271", "Si 1.941 3.885 36.271", "Si 1.942 1.943 37.624", "Si 5.827 5.829 37.623", "Si 1.942 5.828 37.623", "Si 5.827 1.942 37.623", "Si 3.885 1.943 38.975", "Si -0.001 5.828 38.975", "Si 3.885 5.828 38.975", "Si -0.001 1.943 38.975", "Si 0.000 0.000 40.326", "Si 3.885 3.885 40.327", "Si 3.885 0.000 40.327", "Si -0.001 3.886 40.327", "Si 1.942 0.000 41.678", "Si 5.828 3.886 41.678", "Si 5.828 0.000 41.678", "Si 1.943 3.886 41.678", "Si 1.943 1.943 43.030", "Si 5.828 5.828 43.030", "Si 1.943 5.829 43.030", "Si 5.828 1.943 43.030", "Si 3.886 1.943 44.381", "Si 0.000 5.828 44.381", "Si 3.886 5.829 44.381", "Si 0.000 1.943 44.382", "Si 0.000 0.000 45.732", "Si 3.886 3.886 45.732", "Si 3.886 0.000 45.734", "Si 0.001 3.886 45.734", "Si 1.942 0.001 47.084", "Si 5.828 3.886 47.084", "Si 5.830 0.001 47.085", "Si 1.945 3.886 47.086", "Si 1.944 1.942 48.437", "Si 5.829 5.828 48.436", "Si 1.944 5.830 48.436", "Si 5.829 1.944 48.436", "Si 3.887 1.941 49.788", "Si 0.001 5.826 49.788", "Si 3.887 5.831 49.788", "Si 0.001 1.946 49.788", "Si -0.001 0.001 51.133", "Si 3.885 3.886 51.133", "Si 3.890 0.000 51.146", "Si 0.004 3.886 51.146", "Si 1.938 0.000 52.485", "Si 5.823 3.886 52.485", "Si 5.837 0.000 52.498", "Si 1.952 3.886 52.497", "Si 1.946 1.936 53.843", "Si 5.832 5.821 53.844", "Si 1.946 5.836 53.843", "Si 5.831 1.950 53.844"], "doped": ["Si 3.880 1.920 0.699", "Si -0.006 5.805 0.699", "Si 3.880 5.859 0.699", "Si -0.006 1.973 0.699", "Ge -0.036 0.004 2.063", "Ge 3.849 3.889 2.063", "Si 3.905 0.003 2.077", "Si 0.020 3.889 2.077", "Ge 1.953 0.003 3.465", "Ge 5.839 3.888 3.465", "Si 5.804 0.003 3.478", "Si 1.919 3.888 3.478", "Si 1.935 1.962 4.844", "Si 5.821 5.847 4.844", "Si 1.935 5.814 4.844", "Si 5.821 1.929 4.844", "Si 3.878 1.924 6.189", "Si -0.008 5.809 6.189", "Si 3.878 5.851 6.189", "Si -0.008 1.965 6.189", "Ge -0.032 0.002 7.559", "Ge 3.854 3.887 7.559", "Si 3.897 0.002 7.563", "Si 0.012 3.887 7.563", "Ge 1.954 0.001 8.962", "Ge 5.840 3.887 8.962", "Si 5.800 0.001 8.963", "Si 1.914 3.887 8.963", "Si 1.933 1.963 10.335", "Si 5.818 5.849 10.335", "Si 1.933 5.811 10.335", "Si 5.818 1.925 10.335", "Si 3.875 1.924 11.680", "Si -0.010 5.810 11.680", "Si 3.875 5.850 11.680", "Si -0.010 1.964 11.680", "Ge -0.032 0.001 13.051", "Ge 3.853 3.887 13.051", "Si 3.894 0.001 13.052", "Si 0.009 3.887 13.052", "Ge 1.953 0.002 14.454", "Ge 5.838 3.888 14.453", "Si 5.797 0.002 14.453", "Si 1.912 3.888 14.453", "Si 1.931 1.965 15.826", "Si 5.816 5.850 15.826", "Si 1.931 5.811 15.826", "Si 5.816 1.926 15.825", "Si 3.873 1.926 17.171", "Si -0.012 5.811 17.170", "Si 3.873 5.850 17.171", "Si -0.012 1.966 17.170", "Ge -0.035 0.003 18.540", "Ge 3.851 3.888 18.543", "Si 3.892 0.003 18.543", "Si 0.007 3.889 18.542", "Ge 1.950 0.004 19.944", "Ge 5.838 3.889 19.946", "Si 5.795 0.004 19.942", "Si 1.909 3.889 19.944", "Si 1.928 1.966 21.317", "Si 5.814 5.853 21.317", "Si 1.928 5.812 21.317", "Si 5.814 1.926 21.317", "Si 3.871 1.929 22.659", "Si -0.015 5.814 22.662", "Si 3.871 5.851 22.658", "Si -0.015 1.965 22.662", "Ge -0.035 0.004 24.038", "Ge 3.848 3.890 24.036", "Si 3.888 0.004 24.025", "Si 0.003 3.890 24.030", "Ge 1.957 0.005 25.441", "Ge 5.844 3.890 25.444", "Si 5.785 0.005 25.428", "Si 1.896 3.891 25.434", "Si 1.939 1.972 26.807", "Si 5.799 5.862 26.807", "Si 1.938 5.810 26.807", "Si 5.799 1.919 26.807", "Si 3.869 1.960 28.164", "Si -0.018 5.776 28.117", "Si 3.869 5.822 28.164", "Si -0.018 2.007 28.116", "As -0.009 0.006 29.528", "Si 3.876 3.891 29.529", "Si 3.863 0.006 29.495", "Si -0.023 3.892 29.538", "Si 1.995 0.006 30.933", "Si 5.810 3.892 30.887", "Si 5.745 0.006 30.921", "Si 1.929 3.892 30.874", "Si 1.925 1.964 32.241", "Si 5.816 5.825 32.241", "Si 1.925 5.820 32.241", "Si 5.816 1.959 32.241", "Si 3.871 1.947 33.589", "Si -0.015 5.835 33.592", "Si 3.871 5.838 33.589", "Si -0.015 1.950 33.593", "Si -0.013 0.007 34.944", "Si 3.873 3.892 34.945", "Si 3.871 0.007 34.941", "Si -0.014 3.893 34.944", "Si 1.930 0.007 36.294", "Si 5.815 3.893 36.296", "Si 5.815 0.007 36.293", "Si 1.930 3.893 36.294", "Si 1.930 1.950 37.644", "Si 5.817 5.836 37.644", "Si 1.931 5.835 37.644", "Si 5.817 1.949 37.644", "Si 3.874 1.950 38.995", "Si -0.012 5.836 38.996", "Si 3.874 5.836 38.995", "Si -0.012 1.950 38.996", "Si -0.010 0.007 40.347", "Si 3.875 3.893 40.346", "Si 3.875 0.007 40.346", "Si -0.010 3.893 40.347", "Si 1.933 0.007 41.697", "Si 5.818 3.893 41.697", "Si 5.818 0.007 41.697", "Si 1.933 3.893 41.697", "Si 1.934 1.950 43.048", "Si 5.819 5.835 43.048", "Si 1.934 5.835 43.048", "Si 5.819 1.950 43.048", "Si 3.877 1.949 44.399", "Si -0.009 5.835 44.399", "Si 3.877 5.836 44.399", "Si -0.009 1.950 44.399", "Si -0.008 0.007 45.749", "Si 3.877 3.892 45.749", "Si 3.878 0.007 45.751", "Si -0.007 3.892 45.750", "Si 1.934 0.006 47.099", "Si 5.820 3.892 47.099", "Si 5.822 0.006 47.101", "Si 1.936 3.892 47.101", "Si 1.936 1.948 48.451", "Si 5.821 5.834 48.451", "Si 1.936 5.836 48.451", "Si 5.821 1.950 48.451", "Si 3.879 1.946 49.802", "Si -0.007 5.831 49.802", "Si 3.878 5.837 49.802", "Si -0.007 1.951 49.802", "Si -0.010 0.005 51.147", "Si 3.876 3.891 51.147", "Si 3.882 0.005 51.159", "Si -0.004 3.891 51.159", "Si 1.929 0.005 52.497", "Si 5.815 3.890 52.497", "Si 5.829 0.005 52.510", "Si 1.943 3.890 52.510", "Si 1.937 1.940 53.855", "Si 5.823 5.826 53.855", "Si 1.937 5.840 53.855", "Si 5.822 1.954 53.855"]}, "run_times": ["r²SCAN relaxation in our DFT code, 28 runs (160 to 320 atoms): 93 to 257 s each on 16 vCPUs (AMD EPYC).", "search of the dopant's sites with the learned potential PET-MAD (160 atoms): 503 s on 16 vCPUs (AMD EPYC).", "r²SCAN single point in our DFT code, 31 runs (2 to 160 atoms): 8 to 363 s each on 16 vCPUs (AMD EPYC, Intel Xeon).", "HSE06 single point in our DFT code, 5 runs (160 atoms): 128 to 159 s each on 32 vCPUs (AMD EPYC).", "HSE06 single point in our DFT code, 7 runs (2 to 160 atoms): 9 to 137 s each on 16 vCPUs (AMD EPYC).", "r²SCAN single point in our DFT code, 4 runs (320 atoms): 146 to 318 s each on 32 vCPUs (AMD EPYC).", "r²SCAN band edges of a bulk crystal in our DFT code, 4 runs (2 to 8 atoms): 5 to 10 s each on 16 vCPUs (AMD EPYC).", "HSE06 band edges of a bulk crystal in our DFT code, 2 runs (2 to 8 atoms): 11 to 12 s each on 16 vCPUs (AMD EPYC)."]}